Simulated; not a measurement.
{"formula": "BaAuSeF", "space_group": "Cmme", "property": "refractive index and optical absorption", "method": {"name": "r²SCAN by independent particles, moved to HSE06's gap, without excitons, local fields, phonons or spin–orbit coupling", "program": "dft", "known_error": "In our tests on 54 crystals with direct gaps over 1.2 eV, it missed the refractive index measured below the gap by 3% on average, while Abbe numbers were about a quarter too high, and absorption near the edge was often only half the measured."}, "notes": ["If p, d or f levels of Au form a band edge, spin–orbit coupling mixes them, which can shrink the spread between polarisations.", "The onsets share the error of HSE06's gap. In our tests on 150 semiconductors to which it gave 1 to 4 eV, HSE06 missed the measured gap by 0.3 eV on average, and was up to about 1 eV too narrow in ionic ones.", "Coordinates of k are in the reciprocal axes of the conventional cell.", "The remaining notes are on the crystal's structure and ground state.", "In our tests on compounds of Rh, Ir, Pd, Pt or Au with oxygen or a halogen, the gap in r²SCAN was typically 30 to 50% narrower than HSE06's, which may itself be too wide.", "With spin–orbit coupling a gap in r²SCAN is usually too narrow, so it needn't be nearer the real one than the gap without."], "caution": "Some of these results are doubtful; see the notes after them.", "values": {"refractive_index_at_long_wavelengths": 2.38, "electronic_permittivity": 5.67, "refractive_index_at_589_nm": 2.57, "refractive_index_at_589_nm_by_polarisation": {"along a": 2.47, "along b": 2.75, "along c": 2.49}, "birefringence_at_long_wavelengths": 0.192, "birefringence_at_589_nm": 0.277, "abbe_number": null, "onset_of_direct_absorption_at_1_per_μm_eV": 2.42, "onset_above_band_gap_eV": 0.03, "onset_of_direct_absorption_at_10_per_μm_eV": 3.41, "direct_absorption_at_589_nm_per_μm": 0, "efficiency_of_an_ideal_solar_cell_0.5_μm_thick_by_direct_absorption_percent": 13.4}, "structure": {"cell": {"a": 6.34, "b": 6.42, "c": 9.298}, "sites": [["Ba", "4g", 0, 0.25, 0.3456], ["Au", "4c", 0, 0, 0], ["Se", "4g", 0, 0.25, 0.7991], ["F", "4b", 0.25, 0, 0.5]], "relaxed_in": "r²SCAN", "starting_structure": "a guess, made by putting other elements into another crystal's structure, and relaxing or resizing it with learned potentials"}, "ground_state": {"method": "r²SCAN", "program": "dft", "energy_above_hull_meV_per_atom": 0, "magnetic_order": "none"}, "notes_on_the_results": {"notes": ["Every transition is moved up by 0.40 eV, which makes the least direct gap 2.40 eV, as in HSE06. That is also its band gap, to within 0.02 eV.", "The transition across r²SCAN's least direct gap, at a point near k = (0, 0, 0.11), is allowed: its Kane energy 2|p|²/m is 1.87 eV, as a mean over polarisations (0.00 along a, 5.6 along b and 0.00 along c).", "Some polarisation reaches 1 per μm at 2.40 eV, and at 2.95 eV all of them do, a spread of 0.54 eV. By axis, it is first reached at 2.83 eV along a, 2.40 eV along b and 2.95 eV along c.", "Up to 9 eV, the mean ε₂, smoothed, has peaks of 11 at 4.8 eV, 7.6 at 6.0 eV and 6.0 at 7.2 eV.", "The mean index rises by 0.1998 from 656 to 486 nm, for an Abbe number of 7.9, which doesn't count, since the crystal absorbs at or near those wavelengths.", "Sunlight (AM1.5G) offers 7.6 mA/cm² above the band gap of 2.39 eV, of which a film 500 nm thick on a mirror, with no reflection at its front, absorbs 7.0. With only the radiative loss of a perfect absorber with that gap, a film's efficiency would be 13.4%.", "Spin–orbit coupling, which is left out, narrows the least direct gap by 0.16 eV, and may move the onsets by as much."]}, "run_times": {"this_property": ["HSE06 single point with band energies (8 atoms, 75 k-points, bands at 5 k-points): 28 s on 16 vCPUs (AMD EPYC).", "r²SCAN single point with independent-particle optics, 2 runs (8 atoms, 108 k-points): 14 s (1 k-point for the optics, 25 empty bands) and 4.1 min (46 empty bands) on 4 vCPUs (AMD EPYC).", "Together these used 25 vCPU-minutes."]}}